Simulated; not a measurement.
{"step": "CH2C(CH)CH2* → CH2C(C)CH2* + H*", "face": "Mo(111)", "about": "Part of a network of reactions for the thermal atomic layer deposition of Mo on itself. The slab was cut from the crystal at rev-vdW-DF2's lattice (a = 3.149 Å), and is 9.7 Å thick, with its lowest 50% of atoms held. In rev-vdW-DF2 its surface energy is 8% above that of the lowest face that was tried, (110). In rev-vdW-DF2's tests of this slab with Cl, CO and an adatom, a finer k-mesh than the energies' moved an energy of adsorption by up to 0.03 eV (1.5%), a wider cell (where the site was the same) by 0.010 eV (0.6%), and more held layers by 0.06 eV (3.7%), where the percentages are of those energies' mean size.", "method": "Plane-wave PAW DFT in our DFT code. rev-vdW-DF2 made the structures and vibrations, from starts that learned potentials proposed, and r²SCAN+rVV10, optB88-vdW and RPBE are single points on those structures. optB88-vdW is close kin to rev-vdW-DF2, so their agreement shows little, and RPBE has no dispersion, so it binds large fragments too weakly. A star marks what is adsorbed. Each fragment is alone in its cell on a clean face, where a film that grows is crowded and rough. Energies are electronic, with no zero-point energy unless they say so. The slab is Mo84, with its lowest 42 atoms held, in a cell of 1.20 nm² by 25 Å, with a dipole correction. Its k-mesh is 2×2 shifted for structures and 3×3 shifted for energies, which are extrapolated from a Gaussian smearing of 0.2 eV. Each energy had a search for lower electronic states. rev-vdW-DF2's also tested for a magnet, and the other methods have spin only where it found one. Wavenumbers are with the slab held still, so by the reduced mass the stretch of a bond to one of its atoms is too low, by up to about half where that atom is much the lighter. Reactants and products are each at their lowest found, and apart, from runs that aren't among those timed here. Atoms count as bonded within 1.22 times the sum of their covalent radii plus 0.1 Å, and hollows of different stacking aren't told apart.", "search": "The learned potential PET-MAD began 18 scans and 40 guesses with the bonds half made, and refined the lowest, which it also tried at 24 other places. Another learned potential climbed from 32 copies of the lowest tops. DFT tried 2 of the lowest paths, and a lower one may exist. Moves between sites and conformers are taken to be faster than the step. One calculator jumped between all these structures, which is the likely cause of any warning on its trajectory's energy.", "known_errors": ["Against 15 barriers of small molecules on Ru, Rh, Ir and NiAl, derived from measurements (three are those of functionals that match molecular beams, one of them RPBE), the mean absolute error was 0.41 eV (46% of the mean size) in rev-vdW-DF2, 0.50 (55%) in r²SCAN+rVV10, 0.35 (39%) in optB88-vdW and 0.16 (18%) in RPBE. On average rev-vdW-DF2 put the 7 from the gas 0.56 eV (77%) too low, the 5 splittings on the surface 0.29 eV (31%) too low and the 3 recombinations 0.28 eV (22%) too high. In rev-vdW-DF2, 29 differences between them of over 0.2 eV (0.87 on average) were 58% off, and 86% had the right sign. So rev-vdW-DF2 missed our pass mark (0.2 eV and 25%, with differences under 50% off and 85% right in sign). RPBE met it. Trends between faces are barely tested. No measured case had a halogen, a precursor or a large ligand, or was on Mo or a silicide.", "A random 162 steps were searched again on PET-MAD alone, about three times as hard and from another seed. In rev-vdW-DF2 its top was over 0.1 eV lower (about 14% of a typical barrier) in 24, and that much higher in 11. Only 10 of the lower ones were converged saddles that lead to the products, and those were at most 0.5 eV lower.", "As a test of the program alone, VASP made r²SCAN+rVV10 single points on the same structures for 1099 steps of smaller fragments without spin. Its barriers differed from our DFT code's by a mean 0.004 eV (0.6% of their mean size), and by at most 0.03."], "outcome": "The top is a saddle that was converged on DFT's forces, with a negative curvature along its mode. DFT relaxations from its two sides gave the structures before and after it. Those could stop at 0.05 eV/Å, so either may be a shelf and no true minimum.", "top_above_the_reactants_eV": {"rev-vdW-DF2": 0.34, "r²SCAN+rVV10": 0.32, "optB88-vdW": 0.46, "RPBE": 0.47, "range": "0.15 eV, 38% of their mean size (0.14 eV without RPBE)"}, "reaction_energy_eV": {"rev-vdW-DF2": -0.5, "r²SCAN+rVV10": -0.56, "optB88-vdW": -0.43, "RPBE": -0.4, "range": "0.16 eV, 34% of their mean size (0.13 eV without RPBE)", "signs": "agree"}, "rates": {"about": "By transition-state theory, at kT/h over the highest in free energy of the top and the two sides, with no tunnelling, diffusion or count of equivalent paths. Where two fragments meet, a constant is per site, and is to be multiplied by both coverages. The adsorbate's atoms vibrate harmonically on a rigid slab, with imaginary modes and those under 50 cm⁻¹ raised to that, which understates the entropy of what is loosely bound.", "°C": [200, 300, 400], "forward": {"rev-vdW-DF2_zero_point_change_to_the_top_eV": -0.16, "rev-vdW-DF2_prefactor_over_the_top_at_300_°C_per_s": "5.4e+12", "log10_rate_constant_per_s": {"rev-vdW-DF2": [10.8, 11.2, 11.4], "r²SCAN+rVV10": [10.9, 11.3, 11.6], "optB88-vdW": [9.4, 10.0, 10.5], "RPBE": [9.4, 10.0, 10.5], "range": [1.5, 1.3, 1.1], "range_without_RPBE": [1.5, 1.3, 1.1]}}, "backward": {"rev-vdW-DF2_zero_point_change_to_the_top_eV": -0.03, "rev-vdW-DF2_prefactor_over_the_top_at_300_°C_per_s": "5.0e+12", "log10_rate_constant_per_s": {"rev-vdW-DF2": [4.1, 5.6, 6.7], "r²SCAN+rVV10": [3.6, 5.2, 6.4], "optB88-vdW": [3.5, 5.1, 6.3], "RPBE": [3.8, 5.4, 6.5], "range": [0.6, 0.5, 0.4], "range_without_RPBE": [0.6, 0.5, 0.4]}}}, "in_rev-vdW-DF2": {"apart": {"CH2C(CH)CH2*": "C to 2 Mo (×3); C to 1 Mo", "CH2C(C)CH2*": "C to 4 Mo; C to 1 Mo (×2); C to 2 Mo; H to 1 Mo", "H*": "H to 2 Mo"}, "along_the_path": {"before": {"eV_against_the_top_on_the_structures_mesh": 0.0, "parting_C1–H2_Å": 1.29, "bonded": "C to 4 Mo; H to 2 Mo; C to 1 Mo (×2); C to 2 Mo; H to 1 Mo"}, "top": {"eV_against_the_top_on_the_structures_mesh": 0.0, "parting_C1–H2_Å": 1.35, "bonded": "C to 4 Mo; H to 2 Mo; C to 1 Mo (×2); C to 2 Mo; H to 1 Mo"}, "after": {"eV_against_the_top_on_the_structures_mesh": -0.84, "parting_C1–H2_Å": 2.84, "bonded": "C to 4 Mo; H to 2 Mo; C to 1 Mo (×2); C to 2 Mo; H to 1 Mo"}}, "at_the_top": {"bonds_to_the_slab_Å": {"C1–Mo(s)": [2.18, 2.32, 2.33, 2.35], "H2–Mo(s)": [2.01, 2.05], "C3–Mo(s)": [2.29], "C4–Mo(s)": [2.27], "C7–Mo(s)": [2.37, 2.4], "H8–Mo(s)": [2.07]}, "own_bonds_Å": {"C1–H2": 1.35, "C1–C3": 1.47, "C3–C4": 1.41, "C4–H5": 1.09, "C4–H6": 1.1, "C3–C7": 1.49, "C7–H8": 1.14, "C7–H9": 1.1}, "bader_charge_e": -1.55, "bader_charges_e": {"C1": -0.79, "H2": -0.12, "C3": -0.09, "C4": -0.23, "H5": 0.04, "H6": 0.04, "C7": -0.36, "H8": -0.05, "H9": 0.02}, "work_function_eV": {"clean": 4.27, "with_it": 4.09}, "d_band_centre_of_the_bonded_atoms_when_clean_eV": -0.16, "largest_move_of_a_slab_atom_Å": 0.16, "wavenumbers_cm-1": "206i 157 206 259 299 323 403 513 549 594 616 632 692 767 861 949 1007 1095 1192 1224 1296 1374 1430 2530 2972 3008 3108", "structure_Å": "C1 0.00 0.00 0.62; H2 -1.11 0.72 0.38; C3 0.65 0.90 1.59; C4 1.77 0.41 2.30; H5 2.33 1.07 2.96; H6 1.84 -0.66 2.51; C7 0.34 2.35 1.54; H8 -0.74 2.48 1.87; H9 0.91 2.92 2.30; Mo(s) -0.31 0.87 -1.51; Mo(s) 0.53 -1.68 -0.66; Mo(s) -1.99 -1.05 0.03; Mo(s) 2.28 0.29 0.09; Mo(s) 1.30 2.82 -0.58; Mo(s) -1.28 3.28 0.04"}}, "run_times": ["a search for a fragment's poses with the learned potential PET-MAD (93 atoms): 531 s on 16 vCPUs (Intel Xeon).", "a search for a step's saddles with the learned potential PET-MAD (93 atoms): 470 s on 16 vCPUs (AMD EPYC).", "rev-vdW-DF2 search for a saddle and its ends in our DFT code, with the learned potential PET-MAD choosing the steps (93 atoms): 685 s on 16 vCPUs (AMD EPYC).", "rev-vdW-DF2 relaxation of a slab in our DFT code (84 atoms): 71 s on 16 vCPUs (Intel Xeon).", "rev-vdW-DF2 single point on a slab in our DFT code, with a search for lower electronic states, 3 runs (84 to 93 atoms): 55 to 929 s each on 16 vCPUs (AMD EPYC, Intel Xeon).", "r²SCAN+rVV10 single point on a slab in our DFT code, with a search for lower electronic states, 2 runs (84 to 93 atoms): 183 to 262 s each on 16 vCPUs (AMD EPYC).", "optB88-vdW single point on a slab in our DFT code, with a search for lower electronic states, 2 runs (84 to 93 atoms): 81 to 94 s each on 16 vCPUs (AMD EPYC, Intel Xeon).", "RPBE single point on a slab in our DFT code, with a search for lower electronic states, 2 runs (84 to 93 atoms): 139 to 168 s each on 16 vCPUs (Intel Xeon).", "searches for saddles and their ends with a learned potential, and not DFT (93 atoms): 20 s on one shared H100.", "rev-vdW-DF2 force constants of an adsorbate by finite differences in our DFT code, 2 runs (93 atoms): 667 to 1,159 s each on 16 vCPUs (AMD EPYC, Intel Xeon)."]}